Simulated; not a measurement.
{"formula": "La2RhGa", "space_group": "P2_1/m", "property": "surface energy and work function", "of": {"face": "(1 0 0)", "termination": "Ga, with La at 0.41 Å beneath it as cut"}, "method": {"name": "r²SCAN on a slab", "program": "dft", "known_error": "In our r²SCAN tests, work functions were 0.2 eV too low on average and up to 0.7 (37 faces of 16 crystals), and five elements' mean surface energies within 21% of measurement; compounds' are untested."}, "notes": ["The surface stress is rough: in our test on one face of a metal, it went from 0.8 to 1.9 N/m with the mesh and the thickness.", "The cut breaks 16.9 La–Ga (3.25 to 3.48 Å), 5.6 La–La (3.79 Å) and 5.6 La–Rh (3.61 Å) bonds per nm², for the two new faces together.", "The slab is bare and stoichiometric. A learned potential (PET-OMat) chose its cut and starting positions, from which r²SCAN relaxed it. A reconstruction may have been missed, and no other thickness was tried."], "structure": {"cell": {"a": 6.331, "b": 3.978, "c": 8.92, "beta": 110.98}, "sites": [["La", "2e", 0.1878, 0.25, 0.4075], ["La", "2e", 0.7228, 0.25, 0.9522], ["Rh", "2e", 0.1125, 0.25, 0.7922], ["Ga", "2e", 0.6529, 0.25, 0.2871]], "relaxed_in": "r²SCAN", "starting_structure": "a calculated one from the Alexandria database", "slab": {"atoms": 24, "thickness_A": 17.7, "surface_cell": {"a": 3.98, "b": 8.92, "gamma": 90.0}}}, "values": {"surface_energy_J_per_m2": 0.85, "work_function_eV": 3.08, "tensile_surface_stress_averaged_over_directions_N_per_m": 0.3, "outer_atoms_move_out_from_slab_middle_A": {"Ga": -0.21}}, "ground_state": {"method": "r²SCAN", "program": "dft", "energy_above_hull_meV_per_atom": 39, "magnetic_order": "none"}, "run_times": {"this_property": ["The learned potential PET-OMat, first guess at the structure, which DFT may not use (8 atoms): 9 s on 4 vCPUs (AMD EPYC).", "The learned potential PET-OMat, screening and relaxations of candidate slabs, 3 runs (at most 112 atoms): from 23 s (1 face) to 3.1 min (15 faces) on 16 vCPUs (AMD EPYC), summing to 4.1 min.", "r²SCAN relaxation in a fixed cell, 3 runs (cell with vacuum): from 37 s (16 atoms, 60 k-points, 6 steps) to 49 s (24 atoms, 50 k-points, 5 steps) on 16 vCPUs (AMD EPYC), summing to 2.2 min.", "r²SCAN single point, 6 runs: from 16 s (8 atoms, 1,078 k-points) to 60 s (16 atoms, 126 k-points, cell with vacuum) on 16 vCPUs, summing to 3.4 min.", "Together these used 2.6 vCPU-hours.", "These runs were for 3 cuts of its faces together."]}}